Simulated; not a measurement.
{"formula": "La2PtCuAs2O2", "space_group": "P-4m2", "property": "electric field gradients and quadrupole couplings", "method": {"name": "r²SCAN", "program": "dft", "known_error": "In our tests on 74 crystals, 83 quadrupole couplings of various elements lay typically 10% from the measured ones, and within 25% four times in five, though small ones can be far off."}, "notes": ["The gradients are for atoms at rest. Vzz is the tensor's principal value of largest size. A coupling is the size of eQVzz/h, for the isotope's tabulated quadrupole moment Q (Stone, IAEA, INDC(NDS)-0833, 2021). A site's number counts its element's sites in the structure's order.", "Spin–orbit coupling is left out, which can move the gradients at and beside Pt. In our tests it moved some heavy elements' by next to nothing, and Bi's in Bi₂Se₃ by over half.", "The remaining notes are on the crystal's structure and ground state.", "r²SCAN binds monovalent Cu in oxides too weakly against divalent Cu and the metal, by about 0.1 eV for each Cu atom in our test against measurement. So it makes Cu₂O unstable against CuO and Cu, though the real one is stable."], "caution": "Some of these results are doubtful; see the notes after them.", "structure": {"cell": {"a": 4.185, "c": 8.396}, "sites": [["La", "2g", 0, 0.5, 0.36], ["Pt", "1a", 0, 0, 0], ["Cu", "1b", 0.5, 0.5, 0], ["As", "2g", 0, 0.5, 0.8449], ["O", "1c", 0.5, 0.5, 0.5], ["O", "1d", 0, 0, 0.5]], "relaxed_in": "r²SCAN", "starting_structure": "a calculated one from the Open Quantum Materials Database"}, "values": {"sites": {"La": {"Vzz_1e21_V_per_m2": 8.97, "asymmetry": 0.04, "isotope": "139La", "quadrupole_coupling_size_MHz": 44.7, "highest_NQR_line_MHz": 9.57}, "Pt": {"Vzz_1e21_V_per_m2": null}, "Cu": {"Vzz_1e21_V_per_m2": 1.29, "asymmetry": 0.0, "Vzz_axis": "along c", "isotope": "63Cu", "quadrupole_coupling_size_MHz": 6.89, "highest_NQR_line_MHz": 3.44}, "As": {"Vzz_1e21_V_per_m2": -6.76, "asymmetry": 0.62, "isotope": "75As", "quadrupole_coupling_size_MHz": 50.9, "highest_NQR_line_MHz": 27.0}, "O1": {"Vzz_1e21_V_per_m2": 0.39, "asymmetry": 0.0, "isotope": "17O", "quadrupole_coupling_size_MHz": 0.242, "highest_NQR_line_MHz": 0.073}, "O2": {"Vzz_1e21_V_per_m2": 0.88, "asymmetry": 0.0, "isotope": "17O", "quadrupole_coupling_size_MHz": 0.546, "highest_NQR_line_MHz": 0.164}}}, "ground_state": {"method": "r²SCAN", "program": "dft", "energy_above_hull_meV_per_atom": 25, "magnetic_order": "none"}, "notes_on_the_results": {"notes": ["In 10²¹ V/m², Vzz comes out as +11.8 (asymmetry 0.00) at Pt. That isn't given as a value, since it's what is left of large parts that cancel, on which our codes have disagreed.", "By Löwdin's projections, Cu's d orbitals hold 9.72 electrons, and dxy + dx²−y² − (dxz + dyz)/2 − dz² is 0.00, with z along the axis of Vzz. These counts move charge from anions to cations, so they compare only between sites with like neighbours, and to about 0.03 electron. A positive imbalance makes Vzz more positive, but uneven p orbitals, which aren't counted, often outweigh it.", "At La, As, O1 and O2, a coarser mesh of k-points may change the gradient by up to a quarter, or by 0.04 × 10²¹ V/m² where it is small."]}, "run_times": {"this_property": ["r²SCAN single point with electric field gradients (8 atoms, 2,700 k-points): 21 s on 16 vCPUs (AMD EPYC).", "r²SCAN single point with electric field gradients (8 atoms, 1,210 k-points): 40 s on 4 vCPUs (AMD EPYC).", "r²SCAN single point (8 atoms, 576 k-points): 34 s on 4 vCPUs (AMD EPYC).", "Together these used 11 vCPU-minutes."]}}